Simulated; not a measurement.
{"formula": "Y3ZrIr8", "space_group": "R3m", "property": "Bader charges", "method": {"name": "r²SCAN, with Bader's analysis of the density", "program": "our DFT code", "known_error": "In our tests on over 100 crystals, our DFT code's and VASP's mean charges of an element differed by 0.01 e in the median, and by about 0.3 e at most, in perchlorates, where our DFT code's match a calculation with all the electrons."}, "notes": ["Sites are numbered by element in the order of the structure's list, and are given only where an element's atoms differ by 0.05 e or more.", "A Bader charge is not an oxidation state: in a salt it's usually smaller, and in an alloy it also counts how the atoms share the space.", "Our own script averages the atoms' charges, and gives any maximum of the density on a bond between two like atoms of a non-metal or metalloid to those atoms.", "Electrons between the atoms, as in an electride, count as an atom's unless the density has a maximum there.", "The values leave out spin–orbit coupling."], "structure": {"cell": {"a": 5.302, "c": 25.985}, "sites": [["Y", "3a", 0, 0, 0], ["Y", "3a", 0, 0, 0.1254], ["Y", "3a", 0, 0, 0.5006], ["Zr", "3a", 0, 0, 0.625], ["Ir", "3a", 0, 0, 0.3128], ["Ir", "3a", 0, 0, 0.8127], ["Ir", "9b", 0.1657, 0.8343, 0.8974], ["Ir", "9b", 0.1675, 0.8325, 0.3948]], "relaxed_in": "r²SCAN", "starting_structure": "a calculated one from the Alexandria database"}, "values": {"mean_charges_e": {"Y": 1.73, "Zr": 1.74, "Ir": -0.87}, "charges_of_unlike_sites_e": {"Ir1": -0.83, "Ir2": -0.9, "Ir3": -0.87, "Ir4": -0.86}, "mean_basin_volumes_Å3": {"Y": 13.8, "Zr": 14.0, "Ir": 19.4}}, "ground_state": {"method": "r²SCAN", "program": "our DFT code", "energy_above_hull_meV_per_atom": 38, "magnetic_order": "none"}, "run_times": {"this_property": ["Our DFT code, r²SCAN single point with Bader charges (12 atoms, 500 k-points): 79 s on 4 vCPUs (Intel Xeon)."]}}